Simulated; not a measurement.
{"formula": "In2TeSe", "space_group": "P-6m2", "property": "vacancy", "of": {"defect": "Se vacancy", "charge": 0}, "method": {"name": "r²SCAN+rVV10 supercell, relaxed in a fixed cell", "program": "dft", "known_error": "In 25 pure metals the vacancy's energy was 0.3 eV from the measured one on average and up to 1.1 eV off, and five vacancies other than O's in compounds with a gap were 0.2 to 1.1 eV too low; no alloy or metallic compound was checked, and of magnetic compounds only two oxides, whose O vacancies were 0.3 and 0.9 eV too high."}, "notes": ["It is in a supercell of 72 atoms that repeats every 12.5 Å.", "In the compound the chemical potential of Se is at most its element's, and wherever it is lower, the vacancy costs less by as much.", "Only the neutral defect was calculated, though in a crystal with a gap a charged one may cost less.", "The values leave out spin–orbit coupling."], "caution": "The crystal's structure or ground state is in some doubt; see the notes after the results.", "values": {"formation_energy_with_its_atom_put_in_its_element_eV": 2.97, "the_same_with_no_atom_moved_eV": 3.2, "element_as": "trigonal Se (space group P3_121)", "change_of_net_moment_muB": 0.0}, "structure": {"cell": {"a": 4.169, "c": 17.249}, "sites": [["In", "2g", 0, 0, 0.0803], ["In", "2h", "1/3", "2/3", 0.419], ["Te", "2i", "2/3", "1/3", 0.1647], ["Se", "2g", 0, 0, 0.3504]], "relaxed_in": "r²SCAN+rVV10", "starting_structure": "a calculated one, made by putting other elements into a structure from the Materials Project or the Crystallography Open Database and relaxing it with the learned potential PET-OMat"}, "ground_state": {"method": "r²SCAN+rVV10", "program": "dft", "energy_above_hull_meV_per_atom": 19, "magnetic_order": "none"}, "notes_on_the_results": {"notes": ["Relaxing moves the nearest atoms: 3 In by 0.30 Å inwards.", "The crystal's gap in r²SCAN+rVV10 is 0.40 eV, and the vacancy leaves no level deep in it, and no free electrons or holes. Its filled levels lie in the valence band or near it, so any electrons that it frees lie that low, which doesn't rule out a deep donor.", "A learned potential (PET-OMat) gave DFT its first guess, and found no other low minimum by pushing the atoms around this vacancy. From the undistorted crystal, DFT reached the same energy.", "The remaining notes are on the crystal's structure and ground state.", "In r²SCAN+rVV10, a gap as narrow as this crystal's is often half the real one, or less."]}, "run_times": {"this_property": ["The learned potential PET-OMat, relaxations of a supercell with a vacancy (71 atoms, 1 defect position): 35 s on 16 vCPUs (Intel Xeon).", "r²SCAN+rVV10 relaxation in a fixed cell, 3 runs (2×2×2 k-mesh): from 46 s (71 atoms, 5 steps) to 71 s (71 atoms, 8 steps) on 16 vCPUs (AMD EPYC), summing to 2.8 min.", "r²SCAN+rVV10 single point, 6 runs (71 atoms): from 32 s (2×2×2 k-mesh) to 93 s (3×3×3 k-mesh) on 16 vCPUs (AMD EPYC), summing to 5.5 min.", "r²SCAN+rVV10 single point, 2 runs (8 atoms): 9 s (72 k-points) and 10 s (243 k-points) on 4 vCPUs (Intel Xeon 6975P-C).", "Together these used 2.4 vCPU-hours.", "Its runs, timed or not, include those on the perfect crystal, but not any shared ones behind its element's energy."]}}